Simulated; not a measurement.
{"formula": "LuNiBi", "space_group": "F-43m", "property": "relaxed structure and formation energy", "method": {"name": "r²SCAN", "program": "dft", "known_error": "On compounds other than oxides and halides in our tests, it missed measured formation enthalpies by 0.06 eV per atom and volumes by 1.6% on average. Its competing phases and elements may have used one too. Put on one zero, their energies agreed within 0.13 meV per atom in nine of ten, but about one magnetic run in fifty ended in another state."}, "notes": ["A learned potential took the relaxation's first steps, and DFT finished it. No distortion of lower symmetry was looked for, except any that an order of spins or orbitals brings, so the crystal may be unstable against one.", "The values with spin–orbit coupling rest on a further run, with no atom moved. All the others leave it out. In our tests on four compounds of Pb, formation energies lay 0.12 eV per atom below measured enthalpies on average without the coupling, and 0.03 below with it.", "The hull is built from a list of measured and predicted phases of these elements, in the same method. Most of those were relaxed by a learned potential and then loosely by DFT, which in a few left the potential's cell as it was.", "In our tests the cohesive energies of 22 transition metals missed by 0.4 eV per atom on average, and a compound carries its elements' errors in proportion.", "Without spin–orbit coupling, which lowers free atoms of Tl, Pb, Bi and Po, the cohesive energy is too high.", "Our list of phases has no other structure of this formula, so none was compared.", "Its two gaps alone don't show whether spin–orbit coupling has inverted the bands.", "Without spin–orbit coupling, the gap in r²SCAN of a compound of Pb, Bi or Po can be far wider than the real one, as it is in PbTe and Bi₂Te₃."], "caution": "Some of these results are doubtful; see the notes after them.", "values": {"formation_energy_eV_per_atom": -0.692, "energy_above_hull_meV_per_atom": 0, "cohesive_energy_eV_per_atom": 4.45, "band_gap_eV": 0.21, "gap_is_direct": false, "least_direct_gap_eV": 0.49, "density_g_per_cm3": 11.47, "volume_Å3_per_atom": 21.36, "magnetic_order": "none", "formation_energy_with_spin_orbit_eV_per_atom": -0.654, "band_gap_with_spin_orbit_eV": 0.14, "least_direct_gap_with_spin_orbit_eV": 0.48, "dimensions_of_bonding": 3, "is_polar": false, "nearest_neighbours_Å": {"Lu–Ni": 2.75, "Ni–Bi": 2.75}, "neighbours": {"Lu": "4 Ni at 2.75 Å and 6 Bi at 3.18 Å", "Ni": "4 Lu at 2.75 Å and 4 Bi at 2.75 Å", "Bi": "4 Ni at 2.75 Å and 6 Lu at 3.18 Å"}, "lowest_mixture_of_other_formulas": [{"formula": "LuBi", "space_group": "Fm-3m", "share_of_atoms": 0.667, "formation_energy_eV_per_atom": -0.913, "structure_is_from": "the Materials Project"}, {"formula": "Ni", "share_of_atoms": 0.333}], "energy_above_that_mixture_meV_per_atom": -83}, "structure": {"cell": {"a": 6.352}, "sites": [["Lu", "4a", 0, 0, 0], ["Ni", "4c", 0.25, 0.25, 0.25], ["Bi", "4b", 0.5, 0.5, 0.5]], "relaxed_in": "r²SCAN", "before_relaxation": {"source": "a calculated one from the Materials Project", "space_group": "F-43m", "cell": {"a": 6.346}, "sites": [["Lu", "4a", 0, 0, 0], ["Ni", "4c", 0.25, 0.25, 0.25], ["Bi", "4b", 0.5, 0.5, 0.5]]}}, "notes_on_the_results": {"notes": ["With a gap as narrow as this crystal's, r²SCAN can put the wrong valley lowest, as it does in Ge.", "The formation energy is relative to hcp Lu (ferromagnetic in r²SCAN, unlike the real metal; the moments lower it by about 25 meV per atom), ferromagnetic fcc Ni and rhombohedral Bi.", "The relaxed crystal is itself among the listed phases, one from the Materials Project, and the Materials Project or the COD lists a sample in its space group.", "No moments survive from a start with parallel spins.", "The band gap is indirect, from Γ to X. The least direct gap lies at Γ."]}, "run_times": {"relaxation_and_ground_state": ["r²SCAN single point, 6 runs (3 atoms): from 4 s (6×6×6 k-mesh, light settings) to 6 s (6×6×6 k-mesh, spin-polarised, light settings) on 4 vCPUs (AMD EPYC), summing to 33 s.", "r²SCAN relaxation (3 atoms, 7×7×7 k-mesh, 4 steps): 7 s on 4 vCPUs (AMD EPYC).", "r²SCAN single point with band energies, 2 runs (3 atoms, 7×7×7 k-mesh): 4 s (bands at 6 k-points) and 9 s (bands at 73 k-points) on 4 vCPUs (AMD EPYC).", "r²SCAN+SOC single point with band energies, 2 runs (3 atoms, 6×6×6 k-mesh): 8 s (bands at 9 k-points) and 9 s (with a search for the band edges over many further k-points) on 4 vCPUs (AMD EPYC).", "Together these used 4.7 vCPU-minutes."]}}